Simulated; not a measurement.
{"material": "amorphous SiO₂/largely crystalline HfO₂ with an oxide layer of 50% Gd and 50% La", "family": "dipole layers between amorphous silica and largely crystalline hafnia", "design": {"dopant": "La", "codopant": "Gd", "share": 50}, "added_cations_1e14_per_cm2": {"Gd": 3.63, "La": 3.63}, "method": "Learned potentials made this structure. NEP89 quenched the two films, and PET-MAD relaxed them, and then, with every mass set to 25 u, melted the middle of the stack at 5000 K, held it at 3200 K for 4.5 ps, cooled it to 1400 K in 9 ps and then to 100 K, and relaxed it. r²SCAN in VASP at 420 eV (PAW, Γ point, dipole correction) then relaxed it for up to 12 steps, towards 0.12 eV/Å. Atoms tagged 0 stayed where the potentials put them, and those tagged 2 moved as one body. A threshold shift is the vacuum step of a blank, which is the same stack with a layer of HfO₂, less this stack's. The learned potential is poor for open 4f shells, so it melted Y in place of Gd, and only the DFT relaxation tells the two apart. There Gd is trivalent, with its 4f electrons held in the core, so their levels are left out of the gap. Our DFT code has no PAW file of Eu, Gd or Yb with 4f in the core, so VASP calculated these cells. The undoped ones are our DFT code's.", "check_against_measurements": "This method missed its check: for six elements, differences between mean shifts were 0.32 V off, where 0.25 was allowed and predicting no change gives 0.44. That supports a large change's direction, and not its size. The other quantities are unchecked. Measured with Gd alone, in other stacks: about −0.35 V from a cap of unknown dose, though +0.11 V without the gate's silicon overlayer (Caraveo-Frescas et al., Applied Physics Letters, 2012).", "limits": "There is no silicon channel, gate metal or fixed charge, and the layer was put at the interface by hand. The potentials have no explicit long-range electrostatics. PET-MAD's energies favour large dipoles more than r²SCAN's do, so it probably exaggerates differences between layers. The slab's free faces can set its gap. The melt's height is fixed by an assumed volume for each oxide, which the added thickness mostly repeats.", "note": "This is one small glass. Its step scatters from glass to glass by 0.6 to 1.2 V, depending on the layer, so only the mean of many is a prediction. A state's shares are of its weight inside VASP's PAW spheres, and another division would give other shares.", "zero_of_the_shifts": "The blank only adds HfO₂ to HfO₂, which should shift nothing, yet its vacuum step lies 0.26 ± 0.05 V from that of the stack with no layer, for an unknown cause. So the zero of these shifts is unsure by about that much, and those from the blank were mostly more negative than the measured ones.", "threshold_shift_of_all_cells_V": {"mean": -0.617, "standard_error": 0.077, "cells": 128, "mean_from_the_stack_with_no_layer": -0.352}, "r2SCAN": {"vacuum_step_hafnia_less_silica_eV": 1.246, "slab_gap_eV": 2.055, "highest_filled_state_shares": {"O": 0.95, "Si": 0.0, "Hf": 0.05, "La": 0.0, "Gd": 0.0}, "lowest_empty_state_shares": {"O": 0.56, "Si": 0.44, "Hf": 0.0, "La": 0.0, "Gd": 0.0}, "threshold_shift_V": -3.248, "largest_force_left_eV_per_angstrom": 0.104, "dopants": {"Gd": {"effective_coordination_number": 5.44, "oxygen_bond_angstrom": 2.301, "share_of_its_oxygens_on_Si": 0.48, "share_of_its_oxygens_on_Hf": 0.67}, "La": {"effective_coordination_number": 5.89, "oxygen_bond_angstrom": 2.448, "share_of_its_oxygens_on_Si": 0.38, "share_of_its_oxygens_on_Hf": 0.83}}, "Si_O_Si_bridges": 39, "oxygens_on_one_Si": 17, "O_O_bonds": 0}, "structure_from_the_learned_potentials": {"cell_angstrom": [10.5, 10.5, 30.0], "elements": "O O Si O Si Si Si O O O O Si O O O O O O O Si O Si O Si O Si Si O O Si O Si O O O O O Si O O Si O Si Si O O Si O O O O Si Si O O O Si O Si O O O O O O O O Si O Si Si O Hf O O Hf O Hf O O Hf O Hf O O O O O Hf Hf O O Hf O O O O Hf O O Hf O O O O O O O Hf Hf O O O O Hf O Hf O Hf Hf O O Hf Hf Hf O O Hf O O Hf O Hf O O O O Hf O Hf O O O O La La O La O O Gd O O O O O O O Gd O Gd La Gd O", "tags": "01110001101101101001010101101101101111000100010111111011000110001001110122111111122221211221121121211211112212212122222112221121222221112211212111111111111111111111", "positions_angstrom": [[1.367, 3.552, 9.162], [0.934, 5.656, 13.552], [7.212, 4.4, 9.215], [6.05, 5.813, 14.69], [2.68, 0.043, 7.366], [1.785, 3.06, 7.665], [7.221, 2.867, 6.05], [3.426, 1.415, 13.486], [9.046, 0.23, 10.691], [1.906, 1.447, 7.598], [0.532, 9.637, 12.137], [5.422, 8.62, 11.983], [5.672, 4.278, 8.753], [6.78, 8.53, 19.02], [6.154, 7.247, 12.38], [3.459, 10.0, 8.712], [10.39, 3.292, 13.726], [0.466, 3.497, 6.74], [2.461, 7.602, 8.692], [10.172, 0.564, 15.649], [6.526, 1.433, 5.649], [1.974, 6.756, 14.255], [8.234, 2.994, 7.402], [7.898, 9.57, 10.636], [9.153, 5.465, 6.672], [6.906, 6.158, 13.403], [4.193, 10.091, 16.65], [6.089, 9.77, 6.883], [5.207, 3.054, 12.192], [3.666, 2.648, 12.5], [8.081, 5.749, 8.991], [0.125, 10.296, 10.716], [0.872, 1.244, 10.497], [5.876, 3.805, 6.263], [6.485, 9.739, 11.452], [2.984, 7.434, 13.242], [7.032, 4.887, 12.376], [1.492, 2.726, 10.549], [10.291, 7.312, 7.986], [7.688, 7.738, 7.461], [4.943, 3.433, 7.574], [8.617, 8.283, 11.262], [8.811, 6.591, 7.793], [9.366, 3.856, 6.52], [3.839, 0.305, 6.219], [4.132, 8.545, 10.892], [5.399, 0.698, 6.615], [3.042, 2.529, 11.004], [7.704, 2.26, 12.654], [0.86, 3.882, 11.466], [2.575, 6.259, 15.666], [7.826, 1.821, 14.224], [6.787, 3.376, 11.989], [5.242, 8.067, 8.673], [7.398, 3.406, 10.406], [9.106, 0.812, 14.432], [3.756, 8.474, 9.244], [8.5, 3.417, 5.131], [6.584, 8.789, 8.05], [6.513, 0.874, 14.453], [4.872, 2.223, 19.904], [1.533, 9.385, 7.07], [3.312, 3.668, 7.363], [7.314, 9.8, 9.099], [2.664, 3.703, 13.382], [0.505, 9.265, 9.463], [5.182, 1.82, 7.806], [6.207, 9.796, 14.542], [4.122, 1.099, 16.007], [1.052, 4.111, 13.047], [1.046, 8.33, 8.249], [7.57, 8.949, 14.544], [8.401, 9.699, 23.335], [4.903, 0.634, 24.862], [0.593, 4.9, 18.818], [1.225, 8.167, 16.94], [9.275, 6.244, 20.225], [2.523, 2.353, 15.41], [7.784, 6.692, 17.096], [1.583, 9.537, 18.337], [10.157, 4.217, 20.515], [10.148, 5.567, 23.054], [1.396, 4.448, 23.339], [3.151, 0.311, 23.05], [3.149, 5.558, 23.044], [0.173, 6.256, 16.63], [10.151, 0.316, 23.042], [4.388, 0.01, 18.211], [2.062, 4.941, 17.185], [6.65, 7.034, 24.436], [1.398, 0.633, 24.863], [6.57, 4.924, 19.309], [4.287, 2.194, 17.924], [1.396, 3.075, 24.813], [4.226, 7.109, 20.284], [7.86, 0.232, 18.125], [4.895, 3.076, 24.817], [8.226, 2.241, 18.068], [3.148, 3.032, 22.857], [9.831, 2.57, 19.465], [6.947, 10.265, 20.023], [8.398, 5.886, 24.869], [3.801, 3.757, 16.466], [7.417, 1.811, 19.982], [4.765, 4.398, 21.301], [1.598, 4.323, 21.205], [10.149, 8.29, 22.856], [6.649, 8.288, 22.852], [6.482, 3.455, 20.626], [10.15, 7.037, 24.441], [4.9, 5.885, 24.858], [6.244, 2.633, 17.546], [10.151, 3.04, 22.855], [8.288, 4.191, 21.296], [3.151, 7.031, 24.432], [3.15, 8.284, 22.848], [10.151, 1.783, 24.437], [6.651, 0.315, 23.045], [6.651, 1.781, 24.44], [3.209, 2.966, 20.777], [8.445, 9.439, 21.085], [8.401, 0.633, 24.863], [1.4, 9.698, 23.334], [3.15, 1.781, 24.441], [9.365, 6.072, 18.163], [2.247, 1.978, 17.437], [8.399, 8.328, 24.809], [2.679, 5.972, 20.013], [4.899, 8.326, 24.806], [8.402, 3.075, 24.811], [4.899, 4.443, 23.338], [6.651, 5.563, 23.047], [8.4, 4.45, 23.341], [9.859, 1.534, 16.914], [1.35, 7.117, 20.788], [5.623, 9.464, 16.057], [1.402, 8.327, 24.807], [4.901, 9.697, 23.334], [5.269, 9.818, 21.105], [10.228, 8.238, 20.619], [1.402, 5.886, 24.864], [3.186, 4.136, 18.989], [6.645, 3.036, 22.86], [8.68, 4.218, 17.405], [6.239, 4.892, 16.739], [6.457, 6.926, 20.621], [10.027, 9.511, 16.153], [2.483, 9.65, 13.576], [2.346, 1.359, 20.187], [1.181, 0.81, 15.069], [9.58, 4.606, 15.227], [5.035, 9.353, 13.436], [0.906, 7.998, 14.627], [8.489, 6.404, 13.814], [2.386, 6.81, 18.181], [1.132, 3.792, 15.872], [1.035, 9.67, 21.129], [7.85, 3.124, 15.15], [7.897, 8.847, 17.052], [9.916, 8.089, 18.484], [9.382, 8.353, 13.354], [3.17, 9.344, 20.177], [0.82, 1.03, 18.707], [2.982, 9.159, 16.108]]}, "structure_after_r2SCAN": {"cell_angstrom": [10.5, 10.5, 30.0], "elements": "O O Si O Si Si Si O O O O Si O O O O O O O Si O Si O Si O Si Si O O Si O Si O O O O O Si O O Si O Si Si O O Si O O O O Si Si O O O Si O Si O O O O O O O O Si O Si Si O Hf O O Hf O Hf O O Hf O Hf O O O O O Hf Hf O O Hf O O O O Hf O O Hf O O O O O O O Hf Hf O O O O Hf O Hf O Hf Hf O O Hf Hf Hf O O Hf O O Hf O Hf O O O O Hf O Hf O O O O La La O La O O Gd O O O O O O O Gd O Gd La Gd O", "tags": "01110001101101101001010101101101101111000100010111111011000110001001110122111111122221211221121121211211112212212122222112221121222221112211212111111111111111111111", "positions_angstrom": [[1.367, 3.552, 9.162], [0.738, 5.752, 13.453], [7.161, 4.462, 9.319], [5.841, 5.719, 14.56], [2.68, 0.043, 7.366], [1.785, 3.06, 7.665], [7.221, 2.867, 6.05], [3.191, 1.496, 13.522], [8.981, 0.244, 10.679], [1.906, 1.447, 7.598], [0.448, 9.691, 12.134], [5.298, 8.683, 11.974], [5.672, 4.278, 8.753], [6.309, 8.686, 18.994], [6.001, 7.302, 12.361], [3.459, 10.0, 8.712], [10.178, 3.372, 13.7], [0.466, 3.497, 6.74], [2.461, 7.602, 8.692], [9.861, 0.619, 15.634], [6.526, 1.433, 5.649], [1.759, 6.803, 14.247], [8.234, 2.994, 7.402], [7.82, 9.597, 10.662], [9.153, 5.465, 6.672], [6.726, 6.176, 13.336], [3.864, 10.14, 16.67], [6.089, 9.77, 6.883], [5.024, 3.156, 12.247], [3.479, 2.735, 12.564], [8.081, 5.749, 8.991], [0.06, 10.308, 10.698], [0.781, 1.256, 10.41], [5.876, 3.805, 6.263], [6.376, 9.785, 11.425], [2.809, 7.511, 13.29], [6.894, 4.965, 12.216], [1.376, 2.739, 10.557], [10.291, 7.312, 7.986], [7.688, 7.738, 7.461], [4.943, 3.433, 7.574], [8.514, 8.311, 11.299], [8.811, 6.591, 7.793], [9.366, 3.856, 6.52], [3.839, 0.305, 6.219], [4.054, 8.55, 10.868], [5.399, 0.698, 6.615], [2.907, 2.564, 11.052], [7.479, 2.278, 12.652], [0.662, 3.876, 11.434], [2.277, 6.234, 15.658], [7.545, 1.839, 14.22], [6.607, 3.417, 11.982], [5.242, 8.067, 8.673], [7.299, 3.364, 10.419], [8.822, 0.826, 14.38], [3.756, 8.474, 9.244], [8.5, 3.417, 5.131], [6.584, 8.789, 8.05], [6.219, 0.921, 14.446], [4.382, 2.401, 19.869], [1.533, 9.385, 7.07], [3.312, 3.668, 7.363], [7.314, 9.8, 9.099], [2.44, 3.795, 13.373], [0.505, 9.265, 9.463], [5.182, 1.82, 7.806], [5.925, 9.845, 14.551], [3.738, 1.126, 16.0], [0.835, 4.19, 13.01], [1.046, 8.33, 8.249], [7.27, 8.981, 14.561], [7.87, 9.914, 23.258], [4.372, 0.849, 24.786], [0.098, 5.023, 18.802], [0.866, 8.251, 16.925], [8.786, 6.407, 20.161], [2.154, 2.421, 15.465], [7.328, 6.779, 17.128], [1.189, 9.641, 18.263], [9.639, 4.354, 20.491], [9.617, 5.782, 22.977], [0.866, 4.663, 23.262], [2.62, 0.526, 22.974], [2.618, 5.773, 22.968], [-0.223, 6.367, 16.588], [9.62, 0.531, 22.966], [4.089, 0.081, 18.224], [1.66, 5.037, 17.215], [6.12, 7.249, 24.359], [0.868, 0.848, 24.787], [6.031, 5.027, 19.228], [3.906, 2.234, 17.914], [0.865, 3.29, 24.736], [3.743, 7.264, 20.242], [7.494, 0.35, 18.151], [4.365, 3.291, 24.74], [7.811, 2.343, 18.044], [2.618, 3.247, 22.78], [9.342, 2.708, 19.458], [6.426, 10.429, 19.967], [7.867, 6.102, 24.793], [3.414, 3.787, 16.502], [6.908, 1.966, 19.927], [4.249, 4.578, 21.232], [1.079, 4.509, 21.161], [9.618, 8.505, 22.78], [6.119, 8.503, 22.776], [5.978, 3.601, 20.583], [9.62, 7.252, 24.365], [4.369, 6.1, 24.782], [5.845, 2.683, 17.496], [9.62, 3.255, 22.779], [7.758, 4.392, 21.226], [2.62, 7.246, 24.355], [2.619, 8.499, 22.771], [9.62, 1.998, 24.36], [6.121, 0.53, 22.969], [6.12, 1.996, 24.364], [2.705, 3.164, 20.722], [7.921, 9.615, 21.034], [7.87, 0.848, 24.786], [0.869, 9.913, 23.258], [2.619, 1.996, 24.364], [8.958, 6.194, 18.127], [1.877, 1.986, 17.46], [7.868, 8.543, 24.732], [2.186, 6.14, 20.034], [4.368, 8.541, 24.73], [7.871, 3.29, 24.734], [4.368, 4.658, 23.261], [6.12, 5.778, 22.97], [7.869, 4.665, 23.264], [9.47, 1.582, 16.877], [0.865, 7.347, 20.724], [5.282, 9.53, 16.036], [0.871, 8.542, 24.731], [4.37, 9.912, 23.258], [4.75, 10.028, 21.064], [9.7, 8.408, 20.578], [0.871, 6.101, 24.788], [2.653, 4.334, 18.985], [6.114, 3.251, 22.783], [8.26, 4.323, 17.391], [5.847, 4.958, 16.714], [5.994, 7.053, 20.538], [9.706, 9.54, 16.042], [2.289, 9.73, 13.648], [1.929, 1.508, 20.193], [0.867, 0.866, 15.058], [9.259, 4.661, 15.222], [4.826, 9.424, 13.378], [0.698, 8.047, 14.631], [8.279, 6.459, 13.796], [1.911, 6.914, 18.172], [0.765, 3.834, 15.934], [0.444, 9.905, 20.98], [7.569, 3.13, 15.148], [7.557, 8.942, 17.067], [9.469, 8.226, 18.429], [9.202, 8.446, 13.479], [2.678, 9.454, 20.187], [0.351, 1.091, 18.803], [2.679, 9.167, 16.149]]}, "run_times": ["melt and quench of 2 cells with the learned potential PET-MAD, 64 runs (164 atoms): 2,233 to 5,214 s each on 4 vCPUs (AMD EPYC, Intel Xeon).", "r²SCAN relaxation in VASP, 128 runs (164 atoms): 1,324 to 6,794 s each on 16 vCPUs (AMD EPYC, Intel Xeon).", "HSE06 single point in VASP, 4 runs (164 atoms): 1,535 to 2,508 s each on 16 vCPUs (AMD EPYC)."]}